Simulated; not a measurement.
{"formula": "Gd3Ga5O12", "space_group": "Ia-3d", "property": "relaxed structure and ground state", "method": {"name": "PBE", "program": "dft", "in_general": "The crystal is relaxed with density functional theory in a plane-wave PAW code, using PBE, a GGA functional, with spin. DFT starts from a learned potential's guess (PET-MAD or PET-OMat) where that lies near the starting structure, and from the starting structure too where the guess goes far. A few collinear magnetic orders are tried wherever a moment survives, and the relaxation keeps the starting symmetry unless such an order lowers it. All this is at 0 K, for perfectly ordered crystals, without zero-point energy, spin–orbit coupling, a Hubbard U or long-range dispersion forces."}, "values": {"volume_Å3_per_atom": 12.23, "density_g_per_cm3": 6.87, "formation_energy_eV_per_atom": -2.49, "band_gap_eV": 3.17, "least_direct_gap_eV": 3.17, "magnetic_order": "antiferromagnetic", "net_spin_moment_μB_per_formula_unit": 0.0, "largest_atomic_spin_moment_μB": 6.83}, "structure": {"cell": {"a": 12.509}, "sites": [["Gd", "24c", 0.125, 0, 0.25], ["Ga", "16a", 0, 0, 0], ["Ga", "24d", 0.375, 0, 0.25], ["O", "96h", 0.0278, 0.0542, 0.6498]], "relaxed_in": "PBE", "starting_structure": "a measured one from the Crystallography Open Database", "before_relaxation": {"space_group": "Ia-3d", "cell": {"a": 12.383}, "sites": [["Gd", "24c", 0.125, 0, 0.25], ["Ga", "16a", 0, 0, 0], ["Ga", "24d", 0.375, 0, 0.25], ["O", "96h", 0.0289, 0.0542, 0.6494]]}}, "measured": ["Measured at an unlisted temperature: a = 12.383 Å (Sawada, Journal of Solid State Chemistry, 1997; COD 9013458). The relaxed volume is 3.1% larger. In the measured cell, the relaxed fractional coordinates put every atom within 0.02 Å of its measured place."], "notes_on_the_results": {"notes": ["Relaxed Gd₃Ga₅O₁₂: space group Ia-3d, 80 atoms in the primitive cell, 12.23 Å³ per atom, 6.87 g/cm³", "Neighbours: Gd has 8 O (4 at 2.38 and 4 at 2.49 Å). Ga1 has 6 O at 2.02 Å [GaO₆ octahedron, angles 85 to 95°]. Ga2 has 4 O at 1.87 Å [GaO₄ tetrahedron, angles 99 to 115°]. O has 2 Ga at 1.87 and 2.02 Å (128° apart) and 2 Gd at 2.38 and 2.49 Å. The shortest Gd–Ga distance is 3.13 Å, Ga–Ga 3.50 Å and Gd–Gd 3.83 Å.", "Formation energy: −2.490 eV per atom, from hcp Gd (space group P6_3/mmc, antiferromagnetic in PBE, unlike the real metal), α-Ga (space group Cmce) and O₂ molecules.", "Magnetism: undecided, since the lowest states are too close to rank with confidence. One has a net moment of 7.0 μB per formula unit, and the results here are for another, which is antiferromagnetic, with no net moment. Spins are opposed in 2/3 of the Gd–Gd pairs at 3.83 Å. The moments within atomic spheres, whose radii are about 0.4 of each atom's shortest bond and so grow with it, are Gd ±6.83 μB.", "This is the lowest state found from 23 collinear starts. On the structure relaxed from parallel spins, rougher runs with fewer k-points give the states these energies in meV per Gd, by the share of Gd–Gd pairs that are opposed: this order (2/3 at 3.83 Å, 1/3 at 5.85 Å and 2/3 at 6.25 Å), −0.9; 2/3 at 3.83 Å, 1/3 at 5.85 Å and all at 6.25 Å, −0.9; 2/3 at 3.83 Å, 5/12 at 5.85 Å and 2/3 at 6.25 Å, −0.9; 2/3 at 3.83 Å, half at 5.85 Å and 5/6 at 6.25 Å, −0.9; parallel, 0. With the full k-points, and relaxed only where that promised a gain, this state lies 0.9 meV per Gd below parallel spins. Relaxing this order promised next to no gain, so its structure is the one to which the parallel start relaxed. The gap depends on the order: in PBE and on the same k-points, the other state, with a net moment of 7.0 μB per formula unit, has a gap that is 0.07 eV narrower. The list leaves out further states, from −0.9 up.", "Band gap (PBE): 3.17 eV, direct, at Γ."]}, "run_times": {"this_calculation": ["The learned potential PET-OMat, first guess at the structure, which DFT may not use (80 atoms): 6 s on 4 vCPUs (AMD EPYC).", "PBE single point, 21 runs (spin-polarised): from 35 s (80 atoms, 2×2×2 k-mesh, light settings) to 8.2 min (80 atoms, 4×4×4 k-mesh) on 16 vCPUs, summing to 36 min.", "PBE single point, 8 runs (80 atoms, 2×2×2 k-mesh, spin-polarised, light settings): 2.1 to 3.4 min each on 4 vCPUs, summing to 23 min.", "PBE relaxation (80 atoms, 3×3×3 k-mesh, spin-polarised, 6 steps): 2.2 min on 16 vCPUs (AMD EPYC).", "PBE single point with band energies, 2 runs (80 atoms, 4×4×4 k-mesh, spin-polarised): 5.7 min (bands at 9 k-points) and 11 min (bands at 14 k-points) on 16 vCPUs.", "Together these used 16 vCPU-hours."]}}